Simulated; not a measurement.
{"formula": "La2Pd4CuZn3", "space_group": "P-4m2", "property": "relaxed structure and formation energy", "method": {"name": "r²SCAN", "program": "dft", "known_error": "On alloys and other crystals with few anions or none in our tests, it missed measured formation enthalpies by 0.05 eV per atom and volumes by 1.5% on average. Its competing phases and elements may have used any of our builds. Put on one zero, their energies agreed within 0.13 meV per atom in nine of ten, but about one magnetic run in fifty ended in another state."}, "notes": ["The hull is built from a list of measured and predicted phases of these elements, in the same method. Most of those were relaxed by a learned potential and then loosely by DFT, which in a few left the potential's cell as it was.", "In our tests the cohesive energies of 22 transition metals missed by 0.4 eV per atom on average, and a compound carries its elements' errors in proportion.", "The states at the Fermi level are averaged over about 0.1 eV.", "A label such as Pd1 counts that element's sites, in the structure's order.", "The formation energy is relative to double hcp La, fcc Pd (ferromagnetic in r²SCAN, unlike the real metal; the moments lower that metal by about 10 meV per Pd atom), fcc Cu and hcp Zn.", "Our list of phases has no other structure of this formula, so none was compared."], "structure": {"cell": {"a": 4.22, "c": 10.661}, "sites": [["La", "2g", 0, 0.5, 0.2536], ["Pd", "1a", 0, 0, 0], ["Pd", "1b", 0.5, 0.5, 0], ["Pd", "2g", 0, 0.5, 0.6354], ["Cu", "1c", 0.5, 0.5, 0.5], ["Zn", "1d", 0, 0, 0.5], ["Zn", "2g", 0, 0.5, 0.8704]], "relaxed_in": "r²SCAN", "before_relaxation": {"source": "a calculated one from the Alexandria database", "space_group": "P-4m2", "cell": {"a": 4.238, "c": 10.88}, "sites": [["La", "2g", 0, 0.5, 0.2525], ["Pd", "1a", 0, 0, 0], ["Pd", "1b", 0.5, 0.5, 0], ["Pd", "2g", 0, 0.5, 0.6374], ["Cu", "1c", 0.5, 0.5, 0.5], ["Zn", "1d", 0, 0, 0.5], ["Zn", "2g", 0, 0.5, 0.8694]]}}, "values": {"formation_energy_eV_per_atom": -0.618, "energy_above_hull_meV_per_atom": 45, "cohesive_energy_eV_per_atom": 3.87, "band_gap_eV": 0.0, "states_at_fermi_level_per_eV_per_atom": 0.45, "unenhanced_sommerfeld_coefficient_mJ_per_K2_per_mol_of_atoms": 1.06, "density_g_per_cm3": 8.42, "volume_Å3_per_atom": 18.99, "magnetic_order": "none", "dimensions_of_bonding": 3, "is_polar": false, "nearest_neighbours_Å": {"Pd–Zn": 2.51, "Pd–Cu": 2.56, "La–Pd": 3.21}, "neighbours": {"La": "8 Pd (4 at 3.21 and 4 at 3.43 Å), 6 Zn (4 at 3.26 and 2 at 3.37 Å) and 2 Cu at 3.37 Å", "Pd1 and Pd2": "4 Zn at 2.52 Å, 4 Pd at 2.98 Å and 4 La at 3.43 Å [distorted cuboctahedron]", "Pd3": "3 Zn (1 at 2.51 and 2 at 2.56 Å), 2 Cu at 2.56 Å and 4 La at 3.21 Å", "Cu": "4 Pd at 2.56 Å, 4 Zn at 2.98 Å and 4 La at 3.37 Å [distorted cuboctahedron]", "Zn1": "4 Pd at 2.56 Å, 4 Cu at 2.98 Å and 4 La at 3.37 Å [distorted cuboctahedron]", "Zn2": "5 Pd (1 at 2.51 and 4 at 2.52 Å) and 4 La at 3.26 Å"}, "lowest_mixture_of_other_formulas": [{"formula": "LaPd2Zn3", "space_group": "P6/mmm", "share_of_atoms": 0.477, "formation_energy_eV_per_atom": -0.64, "structure_is_by_analogy": true}, {"formula": "La6Pd13Zn4", "space_group": "Im-3m", "share_of_atoms": 0.354, "formation_energy_eV_per_atom": -0.825, "structure_is_from": "the Materials Project"}, {"formula": "La2Pd3Cu7", "space_group": "P2/m", "share_of_atoms": 0.154, "formation_energy_eV_per_atom": -0.393, "structure_is_from": "our own calculations"}, {"formula": "LaPdCu4", "space_group": "Cmmm", "share_of_atoms": 0.015, "formation_energy_eV_per_atom": -0.319, "structure_is_from": "our own calculations"}], "energy_above_that_mixture_meV_per_atom": 45}, "notes_on_the_results": {"notes": ["DFT reaches this structure both by itself and after a learned potential has taken the relaxation's first steps. No distortion of lower symmetry was looked for, except any that an order of spins or orbitals brings, so the crystal may be unstable against one.", "No lower state came from starting with parallel or opposed spins."]}, "run_times": {"relaxation_and_ground_state": ["The learned potential PET-MAD, first guess at the structure, which DFT may not use (10 atoms): 11 s on 4 vCPUs (Intel Xeon).", "r²SCAN single point, 9 runs (10 atoms): from 16 s (216 k-points, light settings) to 41 s (432 k-points) on 4 vCPUs, summing to 3.8 min.", "r²SCAN single point, 4 runs (20 atoms, spin-polarised, light settings): from 16 s (98 k-points) to 31 s (108 k-points) on 16 vCPUs (AMD EPYC), summing to 92 s.", "r²SCAN relaxation, 3 runs (10 atoms): from 16 s (100 k-points, 4 steps) to 33 s (196 k-points, 6 steps) on 4 vCPUs, summing to 79 s.", "r²SCAN single point with band energies (10 atoms, 256 k-points, bands at 115 k-points): 16 s on 16 vCPUs (AMD EPYC).", "Together these used 50 vCPU-minutes."]}}